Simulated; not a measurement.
{"formula": "BaIr2O6", "space_group": "R3", "property": "a calculation that gave no result", "of": {"calculation": "the phonons' Boltzmann equation", "settings": {"functional": "r2SCAN", "temperature": 300, "grain": 100}}, "method": {"name": "the phonons' Boltzmann equation, for the crystal as relaxed in r²SCAN", "program": "dft"}, "notes": ["The remaining notes are on the crystal's structure and ground state.", "Without a U, r²SCAN can turn an insulating oxide or halide with moments into a metal.", "The magnetic orders were compared without spin–orbit coupling, which is strong on Ir, and can change which is lowest.", "r²SCAN can give a metal moments that are too large, or that the real one lacks, and can choose the wrong order."], "caution": "The crystal's structure or ground state is in some doubt; see the notes after the results.", "structure": {"cell": {"a": 13.362, "c": 8.107}, "sites": [["Ba", "9b", 0.089, 0.5469, 0], ["Ir", "9b", 0.0569, 0.6059, 0.5564], ["Ir", "9b", 0.1168, 0.389, 0.6781], ["O", "9b", 0.0018, 0.6401, 0.7638], ["O", "9b", 0.0065, 0.3491, 0.1586], ["O", "9b", 0.0783, 0.2079, 0.0207], ["O", "9b", 0.0876, 0.5448, 0.3555], ["O", "9b", 0.1973, 0.7504, 0.5379], ["O", "9b", 0.2116, 0.7871, 0.8811]], "relaxed_in": "r²SCAN", "starting_structure": "a calculated one from the Materials Project"}, "ground_state": {"method": "r²SCAN", "program": "dft", "energy_above_hull_meV_per_atom": 44, "magnetic_order": "antiferromagnetic"}, "notes_on_the_results": {"notes": ["The conductivity isn't settled, since in 2 of the first 2 pairs of displaced supercells the electrons settled with other magnetic moments than the crystal's at rest. The supercells have other k-points and another smearing than the ground state, which can change a metal's moments too.", "The remaining notes are on the crystal's structure and ground state.", "Another structure of this formula, one from OQMD in space group P-31m, lies 23 meV per atom below the crystal.", "Spin–orbit coupling takes the ground state's density of states at the Fermi level from 0.29 to 0.44 per eV per atom.", "By the formula's charges, its Ir has four 5d electrons, and in an octahedron spin–orbit coupling usually leaves such an ion with no moment (J = 0). So the real crystal may well have no moments on Ir, and no order of them. In our tests K₂OsBr₆ and Ba₂YIrO₆ kept their moments even with the coupling, though both are really non-magnetic (Warzanowski et al., doi:10.1103/PhysRevB.108.125120, 2023; and Hammerath et al., arXiv:1707.06027, 2017).", "Spin–orbit coupling takes the ground state's largest spin moment from 0.44 to 0.28 μB."]}, "run_times": {"this_calculation": ["Drawing of randomly displaced supercells: 5 s on 4 vCPUs (AMD EPYC).", "r²SCAN single point, 4 runs (spin-polarised): from 6.9 min (162 atoms, 12 k-points) to 25 min (270 atoms, 2×2×2 k-mesh) on 16 vCPUs (AMD EPYC), summing to 55 min.", "Together these used 15 vCPU-hours."]}}